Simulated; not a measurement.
{"formula": "BaPt3Ag2", "space_group": "P6/mmm", "property": "Bader charges", "method": {"name": "r²SCAN, with Bader's analysis of the density", "program": "our DFT code", "known_error": "In our tests on over 100 crystals, our DFT code's and VASP's mean charges of an element differed by 0.01 e in the median, and by about 0.3 e at most, in perchlorates, where our DFT code's match a calculation with all the electrons."}, "notes": ["A Bader charge is not an oxidation state: in a salt it's usually smaller, and in an alloy it also counts how the atoms share the space.", "Our own script averages the atoms' charges, and gives any maximum of the density on a bond between two like atoms of a non-metal or metalloid to those atoms.", "Electrons between the atoms, as in an electride, count as an atom's unless the density has a maximum there.", "The values leave out spin–orbit coupling."], "values": {"mean_charges_e": {"Ba": 1.38, "Pt": -0.51, "Ag": 0.07}, "mean_basin_volumes_Å3": {"Ba": 23.4, "Pt": 21.5, "Ag": 16.7}}, "structure": {"cell": {"a": 5.575, "c": 4.503}, "sites": [["Ba", "1a", 0, 0, 0], ["Pt", "3g", 0.5, 0, 0.5], ["Ag", "2c", "1/3", "2/3", 0]], "relaxed_in": "r²SCAN", "starting_structure": "a calculated one from the Open Quantum Materials Database"}, "ground_state": {"method": "r²SCAN", "program": "our DFT code", "energy_above_hull_meV_per_atom": 10, "magnetic_order": "none"}, "run_times": {"this_property": ["Our DFT code, r²SCAN single point with Bader charges (6 atoms, 891 k-points): 16 s on 4 vCPUs (AMD EPYC)."]}}